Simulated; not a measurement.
{"formula": "Bi2Cu2O2TeSe", "space_group": "P4mm", "property": "orbital make-up of the electronic states", "method": {"name": "r²SCAN, with Löwdin's projections of the states", "program": "our DFT code", "known_error": "In our tests on 61 crystals, our DFT code and VASP agreed within 0.05 eV on a centre and 1 point on a share nine times in ten, but another choice of orbitals often changes a share by 10 to 60% of itself, and typically moves a centre by 0.1 eV, or by 0.3 for an early metal's d and 0.7 for a metal's p."}, "notes": ["Our DFT code projects the states on free atoms' orbitals, made orthogonal by Löwdin's method, and our own script averages over energy, so counts and shares are approximate.", "A shell's centre is the mean energy of the middle 80% of its filled states, over all its element's atoms, and its marks are the means around their 10% and 90% points. Its count includes its share of the bonds, so a formally empty shell has one too.", "What a shell has below the lowest energy that is counted, as in the 2s bands of N, O and F, is left out, so its count can be short.", "Energies are from the valence-band top, and states are counted down to −12 eV, or −17 for Bi 6s and Te 5s. A shell may have gaps between its marks, so its centre is a mean and needn't be a level. Weight in a distant band can pull a mark far out, and the centre too.", "The shares of the highest filled and the lowest empty state are means over any states that are degenerate with them. Those within 0.3 eV can differ, since a flatter band nearby can outweigh that state.", "The rest of the states lies in shells that aren't named, such as most elements' outer s, or in no orbital, as between the atoms. Most metals' empty p shells aren't projected on, so their neighbours' counts and shares take in part of that weight.", "These states are calculated without spin–orbit coupling, which would split Bi 6p, Se 4p and Te 5p, and could mix or swap the make-up of the band edges.", "The remaining notes are on the crystal's structure and ground state.", "r²SCAN puts Cu's and Ag's filled d levels too high, so such a compound's gap is typically 0.6 to 1.1 eV too narrow, and can close.", "With spin–orbit coupling a gap in r²SCAN is usually too narrow, so it needn't be nearer the real one than the gap without."], "structure": {"cell": {"a": 3.973, "c": 9.343}, "sites": [["Bi", "1a", 0, 0, 0], ["Bi", "1b", 0.5, 0.5, 0.2642], ["Cu", "2c", 0.5, 0, 0.6536], ["O", "2c", 0.5, 0, 0.1286], ["Te", "1a", 0, 0, 0.4628], ["Se", "1b", 0.5, 0.5, 0.8128]], "relaxed_in": "r²SCAN", "starting_structure": "a calculated one from the Open Quantum Materials Database"}, "values": {"filled_shells": {"Bi 6s": {"electrons_per_atom": 1.8, "centre_eV": -10.71, "lower_mark_eV": -12.5, "upper_mark_eV": -3.6}, "Bi 6p": {"electrons_per_atom": 1.6, "centre_eV": -5.31, "lower_mark_eV": -7.0, "upper_mark_eV": -1.9}, "Cu 3d": {"electrons_per_atom": 9.8, "centre_eV": -2.35, "lower_mark_eV": -3.8, "upper_mark_eV": -1.1}, "O 2p": {"electrons_per_atom": 4.8, "centre_eV": -4.88, "lower_mark_eV": -7.3, "upper_mark_eV": -3.1}, "Te 5s": {"electrons_per_atom": 1.8, "centre_eV": -11.62, "lower_mark_eV": -12.8, "upper_mark_eV": -7.4}, "Te 5p": {"electrons_per_atom": 4.7, "centre_eV": -3.12, "lower_mark_eV": -5.7, "upper_mark_eV": -0.6}, "Se 4p": {"electrons_per_atom": 4.9, "centre_eV": -3.68, "lower_mark_eV": -6.0, "upper_mark_eV": -0.9}}, "shares_within_0.3_eV_of_the_valence_band_top_percent": {"Te 5p": 41, "Cu 3d": 31, "Se 4p": 14, "Bi 6p": 7, "O 2p": 3, "Bi 6s": 1, "Te 5s": 1, "the rest": 2}, "shares_within_0.3_eV_of_the_conduction_band_bottom_percent": {"Bi 6p": 66, "Cu 3d": 5, "Se 4p": 4, "O 2p": 2, "Te 5p": 1, "Bi 6s": 1, "the rest": 20}, "shares_of_the_highest_filled_state_percent": {"Te 5p": 54, "Cu 3d": 28, "Se 4p": 13, "Bi 6p": 2, "O 2p": 1, "the rest": 2}, "shares_of_the_lowest_empty_state_percent": {"Bi 6p": 66, "Cu 3d": 7, "Se 4p": 3, "Bi 6s": 2, "the rest": 21}}, "ground_state": {"method": "r²SCAN", "program": "our DFT code", "energy_above_hull_meV_per_atom": 24, "magnetic_order": "none"}, "run_times": {"this_property": ["Our DFT code, r²SCAN single point with density of states (8 atoms, 192 k-points, 1,176-point k-mesh for the density of states): 17 s on 16 vCPUs (AMD EPYC)."]}}